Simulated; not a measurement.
{"formula": "CuZnAuO4", "space_group": "Imma", "property": "elastic stiffness", "method": {"name": "r²SCAN, from the stresses under strains of about 1% with the atoms relaxed, at 0 K", "program": "dft", "known_error": "In our tests of r²SCAN on semiconductors and insulators without moments, the bulk modulus was typically 6% from the measured one (167 crystals), and the shear modulus 4%, mostly too high (57). The strained cells have tetrahedra with Blöchl's correction."}, "notes": ["The constants are the independent ones, in Voigt's notation, with x along a and y in the plane of a and b.", "The first three moduli are a polycrystal's, as Hill's means of Reuss's and Voigt's bounds, and they give the sound speeds and the Debye temperature. The hydrostatic bulk modulus is a single crystal's, in the limit of zero pressure. The minimum conductivity is Cahill's estimate of what vibrations alone would carry in the same solid fully disordered, at high temperature, and isn't the crystal's.", "An elastically stable crystal can still have unstable vibrations.", "The values leave out spin–orbit coupling.", "The remaining notes are on the crystal's structure and ground state.", "r²SCAN binds monovalent Cu in oxides too weakly against divalent Cu and the metal, by about 0.1 eV for each Cu atom in our test against measurement. So it makes Cu₂O unstable against CuO and Cu, though the real one is stable.", "r²SCAN puts Cu's and Ag's filled d levels too high, so such a compound's gap is typically 0.8 to 1.5 eV too narrow, and can close."], "caution": "Some of these results are doubtful; see the notes after them.", "structure": {"cell": {"a": 5.442, "b": 5.789, "c": 11.471}, "sites": [["Cu", "4c", 0.25, 0.25, 0.25], ["Zn", "4e", 0, 0.25, 0.6464], ["Au", "4a", 0, 0, 0], ["O", "8h", 0, 0.0388, 0.264], ["O", "8i", 0.2422, 0.25, 0.9707]], "relaxed_in": "r²SCAN", "starting_structure": "a calculated one from the Alexandria database"}, "values": {"bulk_modulus_GPa": 84.8, "shear_modulus_GPa": 25.7, "young_modulus_GPa": 70.1, "poisson_ratio": 0.36, "elastically_stable": true, "elastic_constants_GPa": {"C11": 252, "C12": 102, "C13": 50.2, "C22": 275, "C23": 66.1, "C33": 56.8, "C44": 20.8, "C55": 7.3, "C66": 22.0}, "density_g_per_cm3": 7.17, "hydrostatic_bulk_modulus_GPa": 56.0, "bulk_modulus_bounds_GPa": [56.0, 113], "shear_modulus_bounds_GPa": [17.1, 34.4], "universal_anisotropy_index": 6.1, "bulk_over_shear_modulus": 3.29, "young_moduli_along_x_y_z_GPa": [198, 189, 37.9], "linear_compressibilities_along_x_y_z_per_TPa": [0.77, -1.0, 18.1], "longitudinal_sound_speed_km_per_s": 4.08, "transverse_sound_speed_km_per_s": 1.89, "mean_sound_speed_km_per_s": 2.13, "debye_temperature_K": 271, "minimum_lattice_thermal_conductivity_W_per_m_K": 0.8}, "ground_state": {"method": "r²SCAN", "program": "dft", "energy_above_hull_meV_per_atom": 98, "magnetic_order": "none"}, "notes_on_the_results": {"notes": ["The crystal is so anisotropic that its polycrystal's moduli are only a rough guide."]}, "run_times": {"this_property": ["r²SCAN relaxation in a fixed cell for the elastic constants, 7 runs (14 atoms, 13×13×13 k-mesh): from 23 s (1 step) to 80 s (5 steps) on 16 vCPUs (AMD EPYC), summing to 6.5 min.", "r²SCAN single point for the elastic constants (14 atoms, 13×13×13 k-mesh): 25 s on 16 vCPUs (AMD EPYC).", "Together these used 1.8 vCPU-hours."]}}